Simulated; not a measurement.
{"formula": "ZnTe", "space_group": "F-43m", "property": "point defect", "of": {"defect": "As on Te's site"}, "method": {"name": "DD-RSH-CAM supercell at one k-point, with the atoms relaxed from where r²SCAN+rVV10 left them after a search in PBEsol, and corrected for its size, with r²SCAN+rVV10's changes of energy in a larger supercell of 128 atoms", "program": "VASP 6.6.1, with our DFT code for the band gap and the permittivities, and pydefect 0.10.1 for the correction", "known_error": "Four deep acceptors' levels were 0.4 to 1.2 eV deeper than measured; those tests had no larger supercell and no relaxation in the hybrid. This method failed a later check on impurities of many sorts, though it would have passed without the cases in Ge. It missed 6 of 24 measured levels, and we allowed at most a fifth. With each missed one put at a band edge, it was off by 19% of the gap on average, and a guess of mid-gap by 28%. That leaves out 82 more, which it hadn't settled or hadn't been run for. Of the 17 in hosts other than Ge it missed 3, and was off by 14%, against that guess's 25%."}, "notes": ["Charges from +1 to −1 were calculated, in a supercell of 54 atoms whose images lie 12.9 Å apart. There, at one mean-value k-point, away from Γ, VASP relaxed ten defect structures with PBEsol, and then, with r²SCAN+rVV10, the best at each charge that the defect held. A relaxation stops, often at its first step in the second functional, once it is predicted to gain under 4 meV more in the first or 8 meV in the second, and that gain is counted. One that runs out of steps may have up to 50 meV left. The size correction (after Kumagai and Oba) uses a static permittivity of 10.3.", "The remaining notes are on the crystal's structure and ground state.", "The gap in r²SCAN+rVV10 is typically 20 to 30% too narrow, by our tests.", "With spin–orbit coupling a gap in r²SCAN+rVV10 is usually too narrow, so it needn't be nearer the real one than the gap without."], "caution": "Some of these results are doubtful; see the notes after them.", "values": {"stable_charges": null, "transition_levels": null}, "structure": {"cell": {"a": 6.082}, "sites": [["Zn", "4a", 0, 0, 0], ["Te", "4c", 0.25, 0.25, 0.25]], "relaxed_in": "r²SCAN+rVV10", "starting_structure": "a measured one from the Crystallography Open Database"}, "ground_state": {"method": "r²SCAN+rVV10", "program": "our DFT code", "energy_above_hull_meV_per_atom": 0, "magnetic_order": "none"}, "notes_on_the_results": {"notes": ["VASP then relaxed the perfect cell and three of the defect's structures in DD-RSH-CAM, on the same lattice but without dispersion forces. The perfect cell's atoms hardly moved. The valence-band top is the perfect cell's highest level, moved by r²SCAN's step from its k-point to the true top, and the gap of 2.8 eV is DD-RSH-CAM's by our DFT code. These values leave out spin–orbit coupling, which narrows the ground state's gap by 0.28 eV. DD-RSH-CAM's share of exact exchange falls from 100% at short range to 13% at long range, which is the inverse of the crystal's electronic permittivity, and is half way between at 0.4 Å.", "With r²SCAN+rVV10, VASP also relaxed the states that are stable or nearly so in a larger supercell, of 128 atoms whose images lie 17.2 Å apart, and corrected them likewise. That changed their energies by −0.01 eV at −1. DD-RSH-CAM wasn't run in that cell, and its energies at those charges are given the same changes.", "Its levels in DD-RSH-CAM aren't settled, since at a charge of 0 a carrier has a wide orbital, which in so small a cell gains up to 0.2 eV too much by exchange with itself.", "Counting from the valence-band top, the study from r²SCAN+rVV10's energies, in HSE06's gap of 2.3 eV, has (0/−1) shallow, about 0.075 eV from the valence-band top by a hydrogen-like model.", "These further numbers aren't settled. By DD-RSH-CAM's own states, at +1, 0 and −1, (0/−1) lies 0.39 eV above the valence-band top. The energy of so spread a hole depends on the cell. At its one k-point, the perfect crystal's highest filled level lies 0.08 eV below the valence-band top, and the hole gains up to 0.20 eV by exchange with itself.", "The functionals r²SCAN+rVV10 and HSE06 agree that this defect can turn negative (an acceptor level), and that it is stable at a charge of 0 and −1. A level counts here however deep it is, and needn't dope the crystal. The defect has no settled list of charges in DD-RSH-CAM. No level has a value in two of them. These results aren't independent: each hybrid starts from r²SCAN+rVV10's structures and spins and tries no other charge, and r²SCAN+rVV10 takes HSE06's band edges."]}, "run_times": {"this_property": ["Our DFT code, r²SCAN DFPT permittivity and Born charges with their ground state (2 atoms, 7×7×7 k-mesh, further k-points of its own for the field's response): 11 s on 4 vCPUs (AMD EPYC).", "Our DFT code, RPA@r²SCAN dielectric matrix at one q-point with its ground state (2 atoms, 2×2×2 k-mesh, 505 empty bands, 150 eV screening cutoff): 3 s on 4 vCPUs (AMD EPYC).", "Our DFT code, DD-RSH-CAM single point (2 atoms, 6×6×6 k-mesh): 6 s on 16 vCPUs (AMD EPYC).", "Our DFT code, DD-RSH-CAM's screened stand-in single point with band energies (2 atoms, 6×6×6 k-mesh, bands at 3 k-points): 15 s on 16 vCPUs (AMD EPYC).", "Our DFT code, r²SCAN single point, 2 runs (2 atoms): 4 s (6×6×6 k-mesh) and 5 s (9×9×9 k-mesh) on 4 vCPUs (AMD EPYC).", "Our DFT code, r²SCAN single point with band energies, 3 runs (2 atoms): from 3 s (6×6×6 k-mesh, bands at 9 k-points) to 4 s (6×6×6 k-mesh, bands at 45 k-points) on 4 vCPUs (AMD EPYC), summing to 10 s.", "Our DFT code, HSE06 single point with band energies (2 atoms, 6×6×6 k-mesh, bands at 3 k-points): 14 s on 16 vCPUs (AMD EPYC).", "Our DFT code, r²SCAN DFPT Γ-point phonons, permittivity and Born charges with their ground state (2 atoms, 7×7×7 k-mesh, further k-points of its own for the field's response): 13 s on 4 vCPUs (AMD EPYC).", "pydefect, finite-size charge corrections, 12 runs: 2 to 3 s each on 4 vCPUs, summing to 26 s.", "Its runs, timed or not, include those on the perfect crystal, and the semilocal search for the defect's structures."]}}